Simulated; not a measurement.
{"formula": "MgSiP2", "space_group": "I-42d", "property": "relaxed structure and ground state", "method": {"name": "SCAN", "program": "VASP 6.6.1", "in_general": "The crystal is relaxed with density functional theory in VASP, a plane-wave PAW code, using SCAN, a meta-GGA functional, with spin. DFT starts from a learned potential's guess (PET-MAD or PET-OMat) where that lies near the starting structure, and from the starting structure too where the guess goes far. A few collinear magnetic orders are tried wherever a moment survives, and the relaxation keeps the starting symmetry unless such an order lowers it. All this is at 0 K, for perfectly ordered crystals, without zero-point energy, spin–orbit coupling, a Hubbard U or long-range dispersion forces. VASP gives the energies, forces and stresses, and our own optimiser moves the atoms and the cell, with the stress corrected for the finite cutoff."}, "values": {"volume_Å3_per_atom": 20.7, "density_g_per_cm3": 2.29, "formation_energy_eV_per_atom": -0.527, "band_gap_eV": 1.62, "least_direct_gap_eV": 1.62, "magnetic_order": "none"}, "structure": {"cell": {"a": 5.701, "c": 10.188}, "sites": [["Mg", "4a", 0, 0, 0], ["Si", "4b", 0, 0, 0.5], ["P", "8d", 0.2923, 0.25, 0.125]], "relaxed_in": "SCAN", "starting_structure": "a calculated one from the Open Quantum Materials Database", "before_relaxation": {"space_group": "I-42d", "cell": {"a": 5.737, "c": 10.253}, "sites": [["Mg", "4a", 0, 0, 0], ["Si", "4b", 0, 0, 0.5], ["P", "8d", 0.2911, 0.25, 0.125]]}}, "notes_on_the_results": {"notes": ["Relaxed MgSiP₂: space group I-42d, 8 atoms in the primitive cell, 20.70 Å³ per atom, 2.29 g/cm³", "Neighbours: Mg has 4 P at 2.54 Å [MgP₄ tetrahedron, angles 105 to 120°]. Si has 4 P at 2.25 Å [SiP₄ tetrahedron]. P has 2 Si at 2.25 Å (116° apart) and 2 Mg at 2.54 Å. The shortest Mg–Mg distance is 3.82 Å, Mg–Si 3.82 Å and Si–Si 3.82 Å.", "Formation energy: −0.527 eV per atom, from hcp Mg (space group P6_3/mmc), Si (space group Fd-3m) and black P (space group Cmce; measured enthalpies start from red P or else from white P, which lies higher).", "Magnetism: no moments survive from a start with parallel spins.", "Band gap (SCAN): 1.62 eV, direct, at Γ."]}, "run_times": {"this_calculation": ["VASP, SCAN single point, 2 runs (8 atoms): 34 s (32 k-points, spin-polarised, light settings) and 54 s (147 k-points) on 4 vCPUs (AMD EPYC).", "The learned potential PET-OMat, finite-difference Hessian to precondition DFT's relaxation (8 atoms): 11 s on 4 vCPUs (AMD EPYC).", "VASP, SCAN relaxation (8 atoms, 32 k-points, 3 steps): 95 s on 4 vCPUs (AMD EPYC).", "VASP, SCAN single point with band energies (8 atoms, 75 k-points, bands at 53 k-points): 2.2 min on 4 vCPUs (AMD EPYC).", "Together these used 22 vCPU-minutes."]}}